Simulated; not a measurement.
{"formula": "Ni3Pd3Pt", "space_group": "R-3", "property": "orbital make-up of the electronic states", "method": {"name": "r²SCAN, with Löwdin's projections of the states", "program": "our DFT code", "known_error": "In our tests on 61 crystals, our DFT code and VASP agreed within 0.05 eV on a centre and 1 point on a share nine times in ten, but another choice of orbitals often changes a share by 10 to 60% of itself, and typically moves a centre by 0.1 eV, or by 0.3 for an early metal's d and 0.7 for a metal's p."}, "notes": ["Our DFT code projects the states on free atoms' orbitals, made orthogonal by Löwdin's method, and our own script averages over energy, so counts and shares are approximate.", "A shell's centre is the mean energy of the middle 80% of its filled states, over all its element's atoms, and its marks are the means around their 10% and 90% points. Its count includes its share of the bonds, so a formally empty shell has one too.", "Energies are from the Fermi level, and states are counted down to −12 eV. A shell may have gaps between its marks, so its centre is a mean and needn't be a level. Weight in a distant band can pull a mark far out, and the centre too.", "Densities of states are of both spins, and are converged to about 5%, except beside narrow peaks and in dips. Those at the Fermi level are averaged over about 0.1 eV, so beside a steep edge they take in its tail.", "The rest of the states lies in shells that aren't named, such as most elements' outer s, or in no orbital, as between the atoms. Most metals' empty p shells aren't projected on, so their neighbours' counts and shares take in part of that weight.", "These states are calculated without spin–orbit coupling, which would split Pt 5d.", "The remaining notes are on the crystal's structure and ground state.", "r²SCAN can give a metal moments that are too large, or that the real one lacks, and can choose the wrong order."], "values": {"filled_shells": {"Ni 3d": {"electrons_per_atom": 8.7, "centre_eV": -2.16, "lower_mark_eV": -4.2, "upper_mark_eV": -0.6}, "Pd 4d": {"electrons_per_atom": 9.3, "centre_eV": -2.98, "lower_mark_eV": -5.2, "upper_mark_eV": -0.8}, "Pt 5d": {"electrons_per_atom": 9.0, "centre_eV": -3.45, "lower_mark_eV": -5.4, "upper_mark_eV": -0.8}}, "states_at_the_fermi_level_per_eV_per_atom": 0.94, "mean_states_per_eV_per_atom_in_ranges_from_the_fermi_level": {"−1.5 to 0 eV": 1.7, "−0.3 to 0 eV": 0.98, "0 to 0.3 eV": 0.92, "0 to 1.5 eV": 0.59}, "shares_at_the_fermi_level_percent": {"Ni 3d": 54, "Pd 4d": 28, "Pt 5d": 9, "the rest": 10}, "states_at_the_fermi_level_per_eV_per_atom_of_its_element": {"Ni 3d": 1.18, "Pd 4d": 0.61, "Pt 5d": 0.58}}, "structure": {"cell": {"a": 7.033, "c": 13.064}, "sites": [["Ni", "18f", 0.0494, 0.23, 0.4191], ["Pd", "18f", 0.0361, 0.2399, 0.915], ["Pt", "6c", 0, 0, 0.2602]], "relaxed_in": "r²SCAN", "starting_structure": "a calculated one from the Alexandria database"}, "ground_state": {"method": "r²SCAN", "program": "our DFT code", "energy_above_hull_meV_per_atom": 36, "magnetic_order": "ferromagnetic"}, "notes_on_the_results": {"notes": ["Within 1.5 eV of the Fermi level the density of states, per eV and atom and averaged over about 0.1 eV, is highest (2.27) at −1.35 eV. Within 1.5 eV of the Fermi level it is lowest (0.27) at the upper end of that range."]}, "run_times": {"this_property": ["Our DFT code, r²SCAN single point with density of states (14 atoms, 7×7×7 k-mesh, 12×12×12 k-mesh for the density of states, spin-polarised): 3.8 min on 16 vCPUs (Intel Xeon)."]}}